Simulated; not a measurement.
{"formula": "EuYbInS4", "space_group": "Pnma", "property": "Mössbauer parameters", "of": {"nucleus": "151Eu"}, "method": {"name": "r²SCAN+rVV10", "program": "dft", "known_error": "In our tests its isomer shifts missed 26 measured ones by 1.3 mm/s on average, of a range of 14."}, "notes": ["The parameters are for atoms at rest. Velocities are for the γ ray of 21.54 keV. The coupling is eQVzz, for the ground level's tabulated quadrupole moment Q of +903 mb (Stone, IAEA, INDC(NDS)-0833, 2021).", "The isomer shift is against EuF₃, from the density at the nucleus by a straight line that is fitted to the measured shifts of 26 sites. It spreads the shifts of Eu(II) about half as widely again as they are measured. For Eu(III) it has held only in oxides and a fluoride. Beside Cl and Br, r²SCAN left that ion partly divalent, and its shift 4 mm/s too low. We haven't compared this nucleus's calculated couplings with measured ones.", "Spin–orbit coupling is left out, which can move the gradients at and beside Eu, Yb and In. In our tests it moved some heavy elements' by next to nothing, and Bi's in Bi₂Se₃ by over half.", "The gradients are those of the magnetic state, whose order, uneven filling of the orbitals or slight distortion can give a site a gradient or an asymmetry that the structure's symmetry forbids.", "In a metal, Eu that is really trivalent or of intermediate valence can come out too nearly divalent, with a shift that is several mm/s too low.", "The remaining notes are on the crystal's structure and ground state.", "r²SCAN can make the volume of a compound of divalent Eu 5% too small. r²SCAN binds trivalent Yb too weakly, by about 0.6 eV for each Yb atom beyond its usual error, and divalent YbCl₂ by 0.4, in our tests against measurement. It also puts Yb's filled 4f levels too high, which narrows the gap of a compound of divalent Yb or closes it.", "r²SCAN+rVV10 can give a metal moments that are too large, or that the real one lacks, and can choose the wrong order."], "caution": "The crystal's structure or ground state is in some doubt; see the notes after the results.", "structure": {"cell": {"a": 13.907, "b": 8.055, "c": 6.593}, "sites": [["Eu", "4c", 0.2314, 0.25, 0.4949], ["Yb", "4a", 0, 0, 0], ["In", "4c", 0.4124, 0.25, 0.9175], ["S", "4c", 0.0706, 0.25, 0.761], ["S", "4c", 0.4146, 0.25, 0.2839], ["S", "8d", 0.1624, 0.5115, 0.24]], "relaxed_in": "r²SCAN+rVV10", "starting_structure": "a guess, made by putting other elements into another crystal's structure, and relaxing or resizing it with learned potentials"}, "values": {"sites": {"Eu": {"isomer_shift_mm_per_s": -6.8, "quadrupole_coupling_mm_per_s": 2.47, "Vzz_1e21_V_per_m2": 1.96, "asymmetry": 0.54, "Vzz_axis": "towards a neighbouring S"}}}, "ground_state": {"method": "r²SCAN+rVV10", "program": "dft", "energy_above_hull_meV_per_atom": 4, "magnetic_order": "ferrimagnetic"}, "notes_on_the_results": {"notes": ["No hyperfine field is given, since in our tests at Eu and Gd its contact part was 3 to 8 times the whole measured field.", "The remaining notes are on the crystal's structure and ground state.", "The ground state's Fermi level lies about 0.2 eV below a gap of about 1.5 eV, with 4 holes between them for every 28 atoms. r²SCAN puts europium's filled 4f states too high, which often closes a gap, and then makes its magnetic order unreliable. In that functional the crystal's electrons nearly fill whole bands, so the real one may well be a semiconductor."]}, "run_times": {"this_property": ["r²SCAN+rVV10 single point with electric field gradients, with its SCF unconverged, 2 runs (28 atoms, spin-polarised): 9.3 min (105 k-points) and 14 min (144 k-points) on 16 vCPUs (Intel Xeon).", "r²SCAN+rVV10 single point with electric field gradients, 2 runs (28 atoms, spin-polarised): 9.6 min (105 k-points) and 28 min (144 k-points) on 32 vCPUs (Intel Xeon).", "Together these used 26 vCPU-hours."]}}